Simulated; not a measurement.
{"formula": "La2Fe12P7", "space_group": "Pm", "property": "Bader charges", "method": {"name": "r²SCAN, with Bader's analysis of the density", "program": "our DFT code", "known_error": "In our tests on over 100 crystals, our DFT code's and VASP's mean charges of an element differed by 0.01 e in the median, and by about 0.3 e at most, in perchlorates, where our DFT code's match a calculation with all the electrons."}, "notes": ["Sites are numbered by element in the order of the structure's list, and are given only where an element's atoms differ by 0.05 e or more.", "A Bader charge is not an oxidation state: in a salt it's usually smaller, and in an alloy it also counts how the atoms share the space.", "Our own script averages the atoms' charges, and gives any maximum of the density on a bond between two like atoms of a non-metal or metalloid to those atoms.", "Electrons between the atoms, as in an electride, count as an atom's unless the density has a maximum there.", "The remaining notes are on the crystal's structure and ground state.", "r²SCAN puts the magnetic metals Cr, Fe and Co too low in energy beside many of their compounds, so one that has been made can seem unstable, most of all where that element is among its competing phases.", "r²SCAN can give a metal moments that are too large, or that the real one lacks, and can choose the wrong order."], "caution": "The crystal's structure or ground state is in some doubt; see the notes after the results.", "values": {"mean_charges_e": {"La": 1.42, "Fe": 0.42, "P": -1.13}, "charges_of_unlike_sites_e": {"Fe1": 0.39, "Fe2": 0.36, "Fe3": 0.38, "Fe4": 0.4, "Fe5": 0.27, "Fe6": 0.34, "Fe7": 0.35, "Fe8": 0.33, "Fe9": 0.67, "Fe10": 0.66, "Fe11": 0.31, "Fe12": 0.64, "P1": -1.16, "P2": -1.18, "P3": -1.1, "P4": -0.98, "P5": -1.2, "P6": -1.18, "P7": -1.14}, "mean_basin_volumes_Å3": {"La": 18.6, "Fe": 11.1, "P": 16.6}}, "structure": {"cell": {"a": 9.376, "b": 3.663, "c": 9.564, "beta": 119.26}, "sites": [["La", "1a", 0, 0, 0], ["La", "1b", 0.3311, 0.5, 0.6591], ["Fe", "1a", 0.0884, 0, 0.3731], ["Fe", "1a", 0.2852, 0, 0.8959], ["Fe", "1a", 0.3998, 0, 0.2158], ["Fe", "1a", 0.6202, 0, 0.703], ["Fe", "1a", 0.7697, 0, 0.172], ["Fe", "1a", 0.8194, 0, 0.6065], ["Fe", "1b", 0.0562, 0.5, 0.7612], ["Fe", "1b", 0.2352, 0.5, 0.2847], ["Fe", "1b", 0.5615, 0.5, 0.1395], ["Fe", "1b", 0.5835, 0.5, 0.4682], ["Fe", "1b", 0.708, 0.5, 0.9426], ["Fe", "1b", 0.8863, 0.5, 0.4253], ["P", "1a", 0.0689, 0, 0.6149], ["P", "1a", 0.3804, 0, 0.4457], ["P", "1a", 0.5528, 0, 0.9227], ["P", "1a", 0.6734, 0, 0.3416], ["P", "1b", 0.2693, 0.5, 0.0414], ["P", "1b", 0.7922, 0.5, 0.7446], ["P", "1b", 0.9382, 0.5, 0.2092]], "relaxed_in": "r²SCAN", "starting_structure": "a calculated one from the Alexandria database"}, "ground_state": {"method": "r²SCAN", "program": "our DFT code", "energy_above_hull_meV_per_atom": 91, "magnetic_order": "ferrimagnetic"}, "notes_on_the_results": {"notes": ["The remaining notes are on the crystal's structure and ground state.", "The crystal's relaxation began in space group P-6 with 21 atoms in the primitive cell, and didn't keep that symmetry.", "A non-collinear magnetic order, of which none was calculated, is likely to be lower."]}, "run_times": {"this_property": ["Our DFT code, r²SCAN single point with Bader charges (21 atoms, 378 k-points, spin-polarised): 6.8 min on 16 vCPUs (Intel Xeon)."]}}